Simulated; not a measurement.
{"formula": "La2MoO6", "space_group": "I4_1/acd", "property": "point defect", "of": {"defect": "Pm on La's site"}, "method": {"name": "HSE06 supercell at one k-point, with the atoms held where r²SCAN left them after a search in PBEsol, and corrected for its size, with the 4f electrons of Pm held in the core, as many as Pm³⁺ has", "program": "VASP 6.6.1, with our DFT code for the band gap and the permittivities, and pydefect 0.10.1 for the correction", "known_error": "This sort of defect wasn't checked systematically, but donors' levels deeper than 0.1 eV were 0.3 eV from measured ones on average, and anion vacancies' 0.5 eV; any level at which the 4f shell of Pm gains or loses an electron is missing, and so is any charge that needs one."}, "notes": ["Charges from +4 to −2 were calculated, in a supercell of 144 atoms whose images lie 11.6 Å apart. There, at one mean-value k-point, away from Γ, VASP relaxed 21 defect structures with PBEsol, and then, with r²SCAN, the best at each charge that the defect held. A relaxation stops, often at its first step in the second functional, once it is predicted to gain under 4 meV more in the first or 8 meV in the second, and that gain is counted. One that runs out of steps may have up to 50 meV left. The size correction (after Kumagai and Oba) uses a static permittivity of 13.6 to 15.5 by axis.", "An electron that might trap itself beside it wasn't sought.", "The remaining notes are on the crystal's structure and ground state.", "In a wide-gap oxide of Ti, V, Nb, Ta, Mo or W, the gap in r²SCAN is typically 0 to 15% below the measured edge of absorption, by our tests."], "caution": "Some of these results are doubtful; see the notes after them.", "structure": {"origin_choice": 2, "cell": {"a": 5.8, "c": 32.116}, "sites": [["La", "16d", 0, 0.25, 0.0385], ["Mo", "8a", 0, 0.25, 0.375], ["O", "16e", 0.2439, 0, 0.25], ["O", "32g", 0.1667, 0.0816, 0.8398]], "relaxed_in": "r²SCAN", "starting_structure": "a calculated one from the Materials Project"}, "values": {"stable_charges": null, "transition_levels": null}, "ground_state": {"method": "r²SCAN", "program": "our DFT code", "energy_above_hull_meV_per_atom": 0, "magnetic_order": "none"}, "notes_on_the_results": {"notes": ["VASP then ran HSE06 on five of the defect's structures and on the perfect cell, with the atoms held. Those are the states that were stable in r²SCAN or might become so, and the hybrid hasn't tested any other charge. The valence-band top is the perfect cell's highest level, moved by r²SCAN's step from its k-point to the true top, and the gap of 4.0 eV is HSE06's by our DFT code.", "Its levels in HSE06 aren't settled, since not every run finished soundly.", "Counting from the valence-band top, the study from r²SCAN's energies, in the same gap, has (+3/+2) at 0.49 eV; (+2/0) at 0.64 eV. Not all of that study's levels are settled.", "These further numbers aren't settled. By HSE06's own states, at +3, +2, +1 and 0, the metastable (+1/0) lies 0.32 eV above the valence-band top, (+3/+2) lies 0.39 eV above the valence-band top and (+2/0) lies 0.75 eV above the valence-band top."]}, "run_times": {"this_property": ["Our DFT code, r²SCAN single point (36 atoms, 25 k-points): 23 s on 4 vCPUs (AMD EPYC).", "Our DFT code, HSE06 single point with band energies (36 atoms, 25 k-points, bands at 3 k-points): 5.9 min on 16 vCPUs (AMD EPYC).", "Our DFT code, r²SCAN single point with band energies (36 atoms, 49 k-points, bands at 4 k-points): 15 s on 16 vCPUs (AMD EPYC).", "Our DFT code, r²SCAN DFPT Γ-point phonons, permittivity and Born charges with their ground state (36 atoms, 25 k-points, further k-points of its own for the field's response): 2.3 min on 16 vCPUs (AMD EPYC).", "pydefect, finite-size charge corrections, 32 runs: 2 to 5 s each on 4 vCPUs, summing to 93 s.", "Its runs, timed or not, include those on the perfect crystal, and the semilocal search for the defect's structures."]}}